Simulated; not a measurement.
{"formula": "SrVO3", "space_group": "P2_1/m", "property": "vacancy", "of": {"defect": "V vacancy", "charge": 0}, "method": {"name": "r²SCAN+U (U = 1 eV on V) supercell, relaxed in a fixed cell", "program": "dft", "known_error": ""}, "notes": ["It is in a ferromagnetic supercell of 80 atoms that repeats every 10.9 Å.", "With a U, the energy of elemental V has a shift that is fitted to measured formation enthalpies.", "In the compound the chemical potential of V is at most its element's, and wherever it is lower, the vacancy costs less by as much.", "Only the neutral defect was calculated, though in a crystal with a gap a charged one may cost less.", "The remaining notes are on the crystal's structure and ground state.", "r²SCAN+U can choose the wrong magnetic order, or give one to a crystal that really has none.", "A U can give moments to a compound with one d electron that really has none, as it does the metal SrVO₃, and VO₂, whose ions really pair."], "caution": "The crystal's structure or ground state is in some doubt; see the notes after the results.", "structure": {"cell": {"a": 5.842, "b": 4.006, "c": 6.907, "beta": 110.38}, "sites": [["Sr", "2e", 0.0145, 0.25, 0.2623], ["V", "2e", 0.4976, 0.25, 0.8392], ["O", "2e", 0.2082, 0.25, 0.6437], ["O", "2e", 0.5169, 0.25, 0.1178], ["O", "2e", 0.7943, 0.25, 0.8355]], "relaxed_in": "r²SCAN+U (U = 1 eV on V)", "starting_structure": "a calculated one from the Open Quantum Materials Database"}, "values": {"formation_energy_with_its_atom_put_in_its_element_eV": 7.06, "element_as": "V's fitted energy", "change_of_net_moment_muB": -5.0}, "ground_state": {"method": "r²SCAN+U", "program": "dft", "energy_above_hull_meV_per_atom": 24, "magnetic_order": "ferromagnetic", "kind_of_order_is_decided_in_this_method": false}, "notes_on_the_results": {"notes": ["Relaxing moves the nearest atoms: 5 O by 0.17 to 2.30 Å outwards. The distances that shorten by 0.4 Å or more, to under 3.6 Å, are 1 O–V from 4.10 to 1.86 Å, 1 Sr–V from 4.00 to 3.36 Å, 1 O–Sr from 4.57 to 2.62 Å, 1 O–Sr from 3.41 to 2.79 Å, 1 V–V from 4.01 to 3.52 Å, 2 O–Sr from 4.80 to 3.36 Å and 18 more, which may include new bonds. One further O atom moves by 1.8 Å.", "The crystal's gap in r²SCAN+U is 1.13 eV, and the vacancy leaves 1.0 empty states in it, about 0.3 eV above the valence band, and 2.0 empty states in it, about 0.7 eV above the valence band. Further empty levels lie down to about 0.2 eV under the conduction band.", "If V's charge in the crystal is +4, as was assumed, its vacancy leaves four holes. A U can hold them on single atoms, so relaxations were started with them on chosen atoms, and with none chosen. In the lowest, they go mainly to 2 V at 3.0 Å, 1 V at 5.8 Å and 2 V at 6.4 Å from the empty site. The moment within those atoms' spheres is 0.0 to 0.5 μB, against 0.8 in the crystal. Of the three starts, two ended in that state. The start on 1 V at 3.0 Å, 2 V at 4.0 Å and 1 V at 5.1 Å ended with them on 2 V at 3.0 Å, 1 V at 5.1 Å and 1 V at 5.8 Å, 0.06 eV higher. No start put a lone hole on a single anion. Other placements may be lower.", "A learned potential (PET-OMat) gave DFT its first guess, and found no other low minimum by pushing the atoms around this vacancy. Five further starting structures for DFT had a new bond or two between the vacancy's anions, or one anion moved into the empty site. Those gave no clearly lower form. Also relaxed: the same site from a starting structure with an anion in the empty site, 2.10 eV higher (its largest move is O's 1.29 Å and its shortest new contact is O–O at 1.45 Å); the same site from a starting structure with bonded anions, 2.20 eV higher (its largest move is O's 1.25 Å and its shortest new contact is O–O at 1.45 Å); the same site from a starting structure with bonded anions, 2.31 eV higher (its largest move is O's 1.25 Å and its shortest new contact is O–O at 1.46 Å); the same site from a starting structure with an anion in the empty site, 2.92 eV higher.", "The remaining notes are on the crystal's structure and ground state.", "The crystal lies 24 meV per atom above another structure of this formula, one built by analogy with a form of CaVO₃, in space group Cmmm.", "Another structure of this formula, a measured one (COD 1512117) in space group Pm-3m, lies 12 meV per atom below the crystal.", "The magnetic order is undecided, since the lowest states are too close to rank with confidence.", "The gap depends on the order: in r²SCAN+U and on the same k-points, another state, with opposed spins and no net moment, has a gap that is 0.08 eV wider."]}, "run_times": {"this_property": ["The learned potential PET-OMat, relaxations of a supercell with a vacancy (79 atoms, 1 defect position): 2.5 min on 16 vCPUs (AMD EPYC).", "r²SCAN+U relaxation in a fixed cell, 20 runs (9 k-points, spin-polarised): from 3.0 min (79 atoms, 9 steps) to 13 min (79 atoms, 31 steps) on 16 vCPUs (AMD EPYC), summing to 2.4 h.", "r²SCAN+U single point, 2 runs (10 atoms, spin-polarised): 14 s (72 k-points) and 16 s (144 k-points) on 4 vCPUs (AMD EPYC).", "r²SCAN+U single point, 2 runs (79 atoms, 18 k-points, spin-polarised): 80 to 92 s each on 16 vCPUs (AMD EPYC).", "Together these used 40 vCPU-hours.", "Its runs, timed or not, include those on the perfect crystal, but not any shared ones behind its element's energy."]}}